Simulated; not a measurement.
{"formula": "LiFeI4", "space_group": "P-42c", "property": "orbital make-up of the electronic states", "method": {"name": "r²SCAN+U+rVV10 (U = 2.5 eV on Fe), with Löwdin's projections of the states", "program": "our DFT code", "known_error": "In our tests on eleven compounds of Cr to Ni, VASP's U, which acts on other orbitals than our DFT code's, gave the d states 1 to 9 points more of the valence edge, in one made the lowest empty state another band's, and moved the d states' centre up by up to 0.4 eV and the anion's p down by up to 0.6 in the five where those were compared, while another choice of orbitals often changes a share by 10 to 60% of itself."}, "notes": ["Our DFT code projects the states on free atoms' orbitals, made orthogonal by Löwdin's method, and our own script averages over energy, so counts and shares are approximate.", "A shell's centre is the mean energy of the middle 80% of its filled states, over all its element's atoms, and its marks are the means around their 10% and 90% points. Its count includes its share of the bonds, so a formally empty shell has one too.", "Energies are from the valence-band top, and states are counted down to −12 eV, or −17 for I 5p. A shell may have gaps between its marks, so its centre is a mean and needn't be a level. Weight in a distant band can pull a mark far out, and the centre too.", "The U lowers the filled states of the shell that it acts on and raises the empty ones, so these figures depend on its size.", "The shares of the highest filled and the lowest empty state are means over any states that are degenerate with them. Those within 0.3 eV can differ, since a flatter band nearby can outweigh that state.", "The rest of the states lies in shells that aren't named, such as most elements' outer s, or in no orbital, as between the atoms. Most metals' empty p shells aren't projected on, so their neighbours' counts and shares take in part of that weight.", "These states are calculated without spin–orbit coupling, which would split I 5p.", "The remaining notes are on the crystal's structure and ground state.", "In our tests on five chlorides and bromides, the gap in r²SCAN with a U was up to 1.5 eV too narrow.", "With spin–orbit coupling a gap in r²SCAN+U+rVV10 is usually too narrow, so it needn't be nearer the real one than the gap without.", "r²SCAN+U+rVV10 can choose the wrong magnetic order, or give one to a crystal that really has none."], "values": {"filled_shells": {"Fe 3d": {"electrons_per_atom": 6.1, "centre_eV": -5.48, "lower_mark_eV": -6.2, "upper_mark_eV": -1.4}, "I 5p": {"electrons_per_atom": 5.4, "centre_eV": -1.38, "lower_mark_eV": -2.9, "upper_mark_eV": -0.3}}, "shares_within_0.3_eV_of_the_valence_band_top_percent": {"I 5p": 95, "Fe 3d": 4, "the rest": 1}, "shares_within_0.3_eV_of_the_conduction_band_bottom_percent": {"Fe 3d": 67, "I 5p": 29, "the rest": 3}, "shares_of_the_highest_filled_state_percent": {"I 5p": 99, "Fe 3d": 1}, "shares_of_the_lowest_empty_state_percent": {"Fe 3d": 67, "I 5p": 29, "the rest": 4}}, "structure": {"cell": {"a": 6.23, "c": 11.718}, "sites": [["Li", "2e", 0, 0, 0], ["Fe", "2b", 0.5, 0, 0.25], ["I", "8n", 0.2512, 0.2688, 0.6274]], "relaxed_in": "r²SCAN+U+rVV10 (U = 2.5 eV on Fe)", "starting_structure": "a calculated one, made by putting other elements into a structure from the Materials Project or the Crystallography Open Database and relaxing it with the learned potential PET-OMat"}, "ground_state": {"method": "r²SCAN+U+rVV10", "program": "our DFT code", "energy_above_hull_meV_per_atom": 64, "magnetic_order": "antiferromagnetic"}, "run_times": {"this_property": ["Our DFT code, r²SCAN+U+rVV10 single point with density of states (12 atoms, 48 k-points, 405-point k-mesh for the density of states, spin-polarised): 2.3 min on 16 vCPUs (Intel Xeon)."]}}